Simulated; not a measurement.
{"material": "amorphous Si₃₇Hf₃₄Al₂₉ oxide", "family": "amorphous high-κ oxides", "design": {"base": "Hf", "second": "Al", "second_percent": 29, "third": "Si", "third_percent": 37, "fourth": null, "fourth_percent": 0, "nitrogen": 0}, "nominal_atomic_percent": {"Al": 10.16, "Hf": 11.91, "O": 64.97, "Si": 12.96}, "method": "One cell of this glass, which learned potentials quenched from the melt and DFT then relaxed. One cell's values scatter about the glass's. Springs kept the hot anions from pairing. So fast a quench leaves more disorder than a real glass has, and the composition may really crystallise or unmix. VASP then calculated the cells in r²SCAN+rVV10 at one k-point, without spin. A cell counts as relaxed if no force is over 0.15 eV/Å. A learned potential proposes how the ions follow a strain or a field, and directions in which it slides are pinned. That can leave one cell's modulus a fifth too high. The moduli are Voigt's averages, an upper bound. Neighbours are counted within 1.32 times the cation's usual distance to its three nearest anions, and their means are over the cations. The mean bond length averages each kind of bond's median. The formation energy is from the elements' crystals and molecules, whose runs had their own cutoff and k-meshes, with no correction. The electrons' responses are plain r²SCAN's. The spectrum is of independent electrons on a finer mesh, with the empty bands raised by HSE06's shift. Tauc's line is fitted where α is 30,000 to 200,000 per cm, and no gap is given where it ends well below the cells' lowest transitions. The index is at 633 nm, from ε∞ in a finite field, with that spectrum's dispersion.", "check_against_measurements": {"summary": "Against measurements on dense films and bulk glasses of oxides and oxynitrides, this method's mean error, and its root-mean-square error in a change, were: density 1% low and 5% (45 cases); Young's modulus 18% low and 21% (29 cases); index 1% high and 3% (34 cases); dielectric constant κ 3% low and 37% (76 cases); Tauc gap 13% low and 23% (31 cases, and 1 with no value). Over amorphous materials of all sorts, they were 1% high and 2% for 50 bond lengths, and 1% high and 13% for 53 coordination numbers. No formation energy or thermal conductivity was compared.", "properties": {"density": {"bar": "met", "least_change_taken_as_resolved": "12%"}, "Young's modulus": {"bar": "missed, with an error in a change of 21% (23% among films), against a bar of 11% and 64% for predicting no change", "least_change_taken_as_resolved": "26%"}, "refractive index": {"bar": "missed, with an error in a change of 4.1% among films, against a bar of 3.5% and 19% for predicting no change", "least_change_taken_as_resolved": "7%"}, "dielectric constant κ": {"bar": "missed, with an error in a change of 37% (45% among films), against a bar of 15% and 90% for predicting no change", "least_change_taken_as_resolved": "57%"}, "Tauc gap": {"bar": "missed, with an error in a change of 23%, against a bar of 9% and 39% for predicting no change", "least_change_taken_as_resolved": "26%"}, "mean bond length": {"bar": "missed, with an error in a change of 2.7% among films, against a bar of 2% and 22% for predicting no change", "least_change_taken_as_resolved": "4%"}, "mean coordination number": {"bar": "missed, with an error in a change of 13% (15% among films), against a bar of 10% and 69% for predicting no change", "least_change_taken_as_resolved": "17%"}}}, "atoms_in_the_cell": {"Al": 10, "Hf": 12, "O": 65, "Si": 13}, "density_g_per_cm3": 4.74, "youngs_modulus_gpa": 89.15, "mean_coordination": 4.829, "mean_bond_length_angstrom": 1.876, "formation_energy_ev_per_atom": -3.248, "static_dielectric_constant": 7.89, "refractive_index": 1.705, "tauc_gap_ev": 6.042, "bulk_modulus_gpa": 62.607, "shear_modulus_gpa": 35.302, "electronic_dielectric_constant": 2.853, "hse06_gap_between_levels_at_gamma_ev": 5.885, "failures": [], "structure_from_the_learned_potential": {"cubic_cell_side_angstrom": 11.033, "positions_angstrom": {"Al": [[8.618, 3.883, 10.009], [4.702, 8.796, 6.27], [10.681, 7.972, 7.153], [1.855, 6.593, 0.689], [2.682, 2.227, 10.316], [1.241, 6.54, 3.311], [0.311, 1.747, 5.155], [8.81, 5.792, 5.934], [8.671, 1.779, 5.154], [4.951, 0.344, 0.272]], "Hf": [[6.637, 7.445, 3.799], [3.82, 5.089, 9.905], [5.81, 2.821, 1.302], [5.992, 10.818, 3.695], [6.652, 5.749, 0.197], [9.511, 0.071, 7.959], [6.456, 9.519, 9.073], [5.628, 4.511, 4.295], [3.159, 3.622, 6.732], [10.709, 2.377, 2.474], [2.553, 3.827, 3.025], [5.502, 6.185, 7.376]], "O": [[3.724, 1.646, 0.555], [5.392, 5.99, 3.121], [10.026, 9.535, 7.147], [8.153, 5.45, 4.293], [7.606, 2.963, 5.856], [7.899, 3.387, 8.483], [8.417, 8.37, 3.788], [2.983, 6.688, 10.444], [7.735, 8.049, 9.425], [6.137, 6.343, 5.453], [10.298, 3.542, 10.324], [5.803, 0.78, 1.89], [1.606, 0.216, 5.286], [4.759, 0.011, 9.32], [7.002, 3.678, 2.905], [7.553, 0.642, 4.42], [3.728, 5.161, 7.93], [4.97, 4.496, 0.443], [2.117, 7.31, 4.573], [4.497, 3.314, 2.829], [5.673, 4.151, 6.763], [5.992, 1.74, 10.476], [7.799, 6.184, 7.418], [9.531, 4.016, 2.166], [1.352, 7.946, 7.051], [3.904, 2.631, 9.025], [3.619, 10.077, 6.518], [1.313, 1.313, 9.952], [5.93, 9.0, 2.515], [1.958, 10.254, 2.9], [8.376, 5.668, 10.0], [1.282, 10.179, 0.317], [2.042, 3.922, 10.191], [0.934, 4.875, 4.14], [11.017, 9.161, 4.431], [1.75, 8.006, 1.694], [10.137, 4.757, 6.285], [3.808, 9.658, 1.045], [1.733, 5.448, 6.484], [5.46, 7.357, 0.533], [7.604, 10.777, 8.24], [3.393, 1.699, 6.513], [1.149, 3.093, 6.162], [9.811, 7.281, 5.676], [10.6, 6.972, 3.129], [1.088, 3.416, 1.369], [0.434, 5.766, 0.177], [3.634, 4.239, 4.923], [5.728, 5.813, 9.35], [2.317, 5.65, 2.164], [6.016, 1.794, 7.705], [4.28, 0.431, 4.406], [1.425, 2.333, 3.654], [9.942, 2.708, 4.368], [5.658, 8.336, 7.692], [6.04, 9.869, 0.054], [10.749, 0.549, 3.727], [10.056, 7.017, 8.441], [3.844, 7.232, 6.44], [5.792, 9.029, 4.919], [10.606, 1.054, 1.017], [9.95, 1.229, 6.348], [10.256, 10.889, 9.747], [7.42, 3.777, 0.306], [7.741, 6.092, 1.906]], "Si": [[5.282, 8.822, 1.052], [8.278, 4.79, 2.756], [3.274, 0.342, 5.674], [0.567, 4.196, 11.003], [0.323, 0.368, 10.796], [0.81, 10.454, 4.013], [5.183, 1.566, 9.05], [6.879, 3.103, 7.271], [9.925, 7.984, 4.155], [2.17, 9.532, 1.469], [0.553, 4.574, 5.701], [2.248, 7.025, 6.134], [8.542, 6.782, 8.813]]}}, "structure_relaxed_by_dft": {"cubic_cell_side_angstrom": 11.017, "positions_angstrom": {"Al": [[8.608, 3.867, 9.994], [4.694, 8.79, 6.251], [10.666, 7.97, 7.146], [1.848, 6.578, 0.681], [2.677, 2.219, 10.296], [1.237, 6.523, 3.29], [0.322, 1.754, 5.155], [8.784, 5.789, 5.936], [8.666, 1.79, 5.139], [4.949, 0.342, 0.275]], "Hf": [[6.63, 7.424, 3.782], [3.822, 5.072, 9.891], [5.819, 2.809, 1.311], [5.993, 10.791, 3.69], [6.647, 5.742, 0.19], [9.486, 0.077, 7.941], [6.426, 9.504, 9.062], [5.629, 4.491, 4.306], [3.148, 3.637, 6.727], [10.699, 2.367, 2.471], [2.563, 3.815, 3.029], [5.489, 6.192, 7.364]], "O": [[3.713, 1.632, 0.549], [5.381, 5.969, 3.123], [10.001, 9.528, 7.116], [8.15, 5.441, 4.291], [7.589, 2.975, 5.829], [7.876, 3.384, 8.467], [8.401, 8.367, 3.802], [2.981, 6.675, 10.425], [7.695, 8.023, 9.443], [6.154, 6.337, 5.451], [10.291, 3.518, 10.288], [5.797, 0.769, 1.888], [1.604, 0.23, 5.274], [4.749, 0.006, 9.294], [7.004, 3.669, 2.906], [7.552, 0.654, 4.404], [3.719, 5.178, 7.915], [4.973, 4.482, 0.45], [2.111, 7.303, 4.549], [4.51, 3.298, 2.835], [5.651, 4.144, 6.746], [5.99, 1.735, 10.457], [7.787, 6.182, 7.421], [9.53, 4.013, 2.155], [1.353, 7.942, 7.036], [3.909, 2.644, 9.015], [3.606, 10.065, 6.505], [1.309, 1.305, 9.927], [5.937, 8.984, 2.504], [1.949, 10.245, 2.894], [8.378, 5.647, 9.989], [1.277, 10.152, 0.309], [2.043, 3.917, 10.176], [0.936, 4.866, 4.131], [10.999, 9.152, 4.433], [1.723, 7.98, 1.702], [10.114, 4.754, 6.294], [3.789, 9.617, 1.058], [1.733, 5.444, 6.464], [5.433, 7.327, 0.545], [7.579, 10.759, 8.227], [3.393, 1.71, 6.506], [1.146, 3.091, 6.159], [9.805, 7.265, 5.679], [10.577, 6.953, 3.132], [1.092, 3.398, 1.365], [0.424, 5.75, 0.18], [3.631, 4.236, 4.915], [5.72, 5.811, 9.34], [2.319, 5.63, 2.15], [6.004, 1.789, 7.677], [4.282, 0.442, 4.395], [1.428, 2.332, 3.656], [9.942, 2.727, 4.37], [5.646, 8.325, 7.672], [6.018, 9.844, 0.055], [10.723, 0.559, 3.719], [10.043, 7.033, 8.448], [3.844, 7.222, 6.406], [5.784, 9.026, 4.907], [10.59, 1.044, 1.011], [9.938, 1.241, 6.342], [10.224, 10.866, 9.726], [7.416, 3.766, 0.306], [7.719, 6.093, 1.915]], "Si": [[5.264, 8.796, 1.056], [8.276, 4.787, 2.754], [3.27, 0.355, 5.663], [0.566, 4.179, 10.986], [0.318, 0.356, 10.771], [0.803, 10.447, 4.008], [5.181, 1.562, 9.029], [6.862, 3.103, 7.248], [9.91, 7.972, 4.161], [2.155, 9.507, 1.47], [0.541, 4.566, 5.692], [2.246, 7.021, 6.112], [8.529, 6.778, 8.817]]}}, "run_times": ["melt and quench on the learned potential PET-MAD-S 1.6 (with VASP's single points, to correct its pressure), 6 runs (100 atoms): 3,083 to 7,931 s each on 4 vCPUs (AMD EPYC, Intel Xeon).", "r²SCAN+rVV10 relaxation in VASP, 6 runs (100 atoms): 306 to 965 s each on 16 vCPUs (AMD EPYC, Intel Xeon).", "r²SCAN response to a field in VASP, 4 runs (100 atoms): 1,214 to 2,269 s each on 16 vCPUs (AMD EPYC).", "r²SCAN+rVV10 force constants in VASP, 4 runs (100 atoms): 539 to 1,454 s each on 16 vCPUs (AMD EPYC).", "r²SCAN+rVV10 elastic constants in VASP, 5 runs (100 atoms): 689 to 1,258 s each on 16 vCPUs (AMD EPYC, Intel Xeon).", "HSE06 levels in VASP, 4 runs (100 atoms): 107 to 260 s each on 16 vCPUs (AMD EPYC, Intel Xeon).", "r²SCAN optical spectrum in VASP, 4 runs (100 atoms): 483 to 681 s each on 16 vCPUs (AMD EPYC).", "r²SCAN+rVV10 elastic constants in VASP, with no result: 2,049 s on 16 vCPUs (AMD EPYC)."]}